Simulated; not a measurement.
{"formula": "NiCoTe4", "space_group": "P2/m", "property": "one free layer's structure and bands, and the energy to peel it off the crystal", "method": {"name": "r²SCAN+rVV10", "program": "dft", "known_error": "In our tests its exfoliation energies lay within the wide scatter of measurements for three crystals and 35% under the one measurement for a fourth, and of gapless layers only graphene has been compared, whose work function it put 0.3 eV too low."}, "notes": ["Energies are for each Å² that the layer has in the crystal.", "The layer's values leave out spin–orbit coupling.", "The shortest contact between the crystal's layers is Te–Te.", "The layer was relaxed with about 14 Å of vacuum between its images, keeping its symmetry, and wasn't tested for distortions or unstable vibrations. Its cell is converged to about 0.3% by its stress, with any steps made between relaxations in fixed cells.", "The space group and the ground state are the bulk crystal's, as are the sizes of the errors in the later notes, though their warnings about the method hold for the layer too."], "caution": "The crystal's structure or ground state is in some doubt; see the notes after the results.", "structure": {"free_layer": {"layer_group_in_its_standard_setting": "p2/m11", "cell": {"a": 3.647, "b": 6.336, "gamma": 90.0}, "columns": ["element", "x", "y", "height_Å"], "atoms": [["Ni", 0.0, 0.0, 0.0], ["Co", 0.5, 0.5, 0.0], ["Te", 0.0, 0.337, -1.432], ["Te", 0.5, 0.8288, -1.411], ["Te", 0.5, 0.1712, 1.411], ["Te", 0.0, 0.663, 1.432]], "relaxed_in": "r²SCAN+rVV10"}, "bulk_crystal": {"cell": {"a": 5.396, "b": 3.811, "c": 6.614, "beta": 90.61}, "sites": [["Ni", "1a", 0, 0, 0], ["Co", "1f", 0, 0.5, 0.5], ["Te", "2m", 0.243, 0, 0.3412], ["Te", "2n", 0.2353, 0.5, 0.8316]], "relaxed_in": "r²SCAN+rVV10", "starting_structure": "a calculated one from the Materials Project"}}, "values": {"exfoliation_energy_meV_per_Å2": 35.8, "exfoliation_energy_meV_per_atom": 151, "layer_band_gap_eV": 0.0, "layer_states_at_fermi_level_per_eV_per_atom": 0.29, "layer_work_function_eV": 5.03, "layer_magnetic_order": "none", "layer_thickness_between_outermost_nuclei_Å": 2.86, "layer_strain_when_freed_percent": {"least": -4.3, "greatest": -4.2}, "layer_spacing_in_the_crystal_Å": 5.4, "shortest_contact_between_layers_Å": 3.46}, "ground_state": {"method": "r²SCAN+rVV10", "program": "dft", "energy_above_hull_meV_per_atom": 0, "magnetic_order": "none"}, "notes_on_the_results": {"notes": ["The remaining notes are on the crystal's structure and ground state.", "Only estimates put some other structures of this formula higher, so one may still be lower. They rest partly on a stored DFT result in the DFT code's r²SCAN, shifted by a fit to the scale of the DFT code's r²SCAN+rVV10, and partly on a structure that a learned potential relaxed, and DFT didn't."]}, "run_times": {"this_property": ["r²SCAN+rVV10 single point, 13 runs (6 atoms): from 18 s to 40 s (both of those: 1,755 k-points) on 16 vCPUs (AMD EPYC), summing to 5.7 min.", "r²SCAN+rVV10 single point, 2 runs (6 atoms, 135 k-points, cell with vacuum): 23 to 26 s each on 4 vCPUs (AMD EPYC).", "r²SCAN+rVV10 relaxation in a fixed cell, 8 runs (6 atoms, 135 k-points, cell with vacuum): from 10 s (4 steps) to 16 s (5 steps) on 16 vCPUs (AMD EPYC), summing to 1.8 min.", "r²SCAN+rVV10 single point with band energies (6 atoms, 135 k-points, bands at 168 k-points, cell with vacuum): 12 s on 16 vCPUs (AMD EPYC).", "Together these used 2.1 vCPU-hours."]}}